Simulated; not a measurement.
{"formula": "K2IrCl5·H2O", "space_group": "Pnma", "property": "phonon spectrum", "method": {"name": "harmonic phonons by finite displacements in r²SCAN", "program": "The DFT code for the forces and phonopy 4.13 for the interpolation, with our own scripts for the force constants and sums", "known_error": "In our tests of r²SCAN on insulators without moments, the highest optical frequency at Γ, without any longitudinal shift, was typically 1.3% from the measured one (91 crystals) and the entropy at 298 K 1.2% (62), with nine in ten within about 6 and 4%, but one soft polar mode was 30% too low."}, "notes": ["The force constants are from frozen waves at 8 distinct wavevectors, on a superlattice that is at least 15 Å across.", "The LO–TO splitting is from Born charges and ε∞ found by perturbation theory with r²SCAN.", "The optical frequencies at Γ are without the shift of the longitudinal modes.", "The sums over the modes are given whether or not the crystal survives to each temperature, and leave out anharmonicity and thermal expansion.", "An instability between the calculated wavevectors could be missed, as could a weak one to a uniform strain.", "The Debye temperature is that of a Debye spectrum with the same mean frequency, and can lie far from the usual one, which rests on the sound waves.", "The dispersion's lines are in the reciprocal axes of the conventional cell, and run from Γ up to the wave that doubles the primitive cell. A point with * is interpolated, which is least sure for the lowest branches, and can make a real mode imaginary. At ζ = 0 the longitudinal modes have their shift for that direction. Only the lowest and the highest modes are listed, and … stands for the rest.", "Wavevectors q are in the reciprocal axes of the conventional cell.", "The values leave out spin–orbit coupling.", "The remaining notes are on the crystal's structure and ground state.", "In our tests on compounds of Rh, Ir, Pd, Pt or Au with oxygen or a halogen, the gap in r²SCAN was typically 30 to 50% narrower than HSE06's, which may itself be too wide.", "With spin–orbit coupling a gap in r²SCAN is usually too narrow, so it needn't be nearer the real one than the gap without."], "caution": "The crystal's structure or ground state is in some doubt; see the notes after the results.", "values": {"has_imaginary_modes": false, "highest_frequency_cm-1": 3457, "optical_frequencies_at_gamma_cm-1": [34, 38, 40, 43, 43, 49, 51, 52, 56, 59, 64, 66, 67, 67, 67, 69, 69, 71, 75, 75, 79, 80, 81, 84, 84, 90, 90, 90, 90, 94, 94, 95, 97, 100, 101, 105, 108, 111, 111, 112, 112, 113, 114, 129, 134, 137, 139, 139, 142, 152, 153, 154, 156, 156, 160, 160, 161, 162, 162, 164, 164, 166, 166, 168, 170, 170, 173, 177, 183, 188, 189, 189, 194, 223, 223, 224, 225, 225, 226, 227, 229, 292, 294, 295, 296, 296, 297, 300, 300, 301, 303, 303, 304, 316, 316, 317, 317, 329, 331, 332, 333, 451, 451, 455, 456, 477, 478, 484, 486, 713, 713, 722, 732, 852, 852, 853, 853, 1630, 1630, 1634, 1634, 3392, 3393, 3409, 3409, 3427, 3427, 3434, 3434], "highest_longitudinal_frequency_at_gamma_cm-1": 3457, "frequencies_at_zone_boundary_cm-1": {"q = (1/2, 0, 0)": [21, 21, 22, 22, 36, 36, 39, 39, 53, 53, 60, 60, 60, 60, 60, 60, 67, 67, 71, 71, 73, 73, 79, 79, 81, 81, 84, 84, 91, 91, 94, 94, 98, 98, 101, 101, 101, 101, 102, 102, 106, 106, 113, 113, 118, 118, 132, 132, 138, 138, 141, 141, 153, 153, 154, 154, 158, 158, 161, 161, 162, 162, 166, 166, 166, 166, 169, 169, 172, 172, 179, 179, 189, 189, 193, 193, 223, 223, 224, 224, 226, 226, 228, 228, 293, 293, 296, 296, 296, 296, 300, 300, 302, 302, 304, 304, 316, 316, 317, 317, 331, 331, 334, 334, 450, 450, 455, 455, 482, 482, 483, 483, 713, 713, 735, 735, 852, 852, 852, 852, 1631, 1631, 1634, 1634, 3393, 3393, 3412, 3412, 3427, 3427, 3434, 3434], "q = (0, 1/2, 1/2)": [26, 26, 33, 33, 37, 37, 46, 46, 47, 47, 56, 56, 57, 57, 59, 59, 64, 64, 69, 69, 75, 75, 76, 76, 81, 81, 81, 81, 89, 89, 92, 92, 94, 94, 101, 101, 103, 103, 108, 108, 113, 113, 118, 118, 120, 120, 123, 123, 138, 138, 141, 141, 156, 156, 156, 156, 158, 158, 160, 160, 163, 163, 163, 163, 166, 166, 168, 168, 180, 180, 180, 180, 184, 184, 184, 184, 223, 223, 223, 223, 227, 227, 228, 228, 292, 292, 294, 294, 298, 298, 300, 300, 307, 307, 308, 308, 319, 319, 319, 319, 330, 330, 333, 333, 454, 454, 454, 454, 478, 478, 485, 485, 715, 715, 717, 717, 855, 855, 857, 857, 1630, 1630, 1631, 1631, 3393, 3393, 3398, 3398, 3442, 3442, 3446, 3446], "q = (0, 1/2, 0)": [30, 30, 33, 33, 37, 37, 41, 41, 48, 48, 52, 52, 56, 56, 61, 61, 66, 66, 69, 69, 73, 73, 82, 82, 84, 84, 86, 86, 89, 89, 94, 94, 95, 95, 100, 100, 103, 103, 106, 106, 110, 110, 110, 110, 116, 116, 130, 130, 138, 138, 140, 140, 156, 156, 157, 157, 157, 157, 158, 158, 162, 162, 164, 164, 166, 166, 166, 166, 182, 182, 183, 183, 184, 184, 188, 188, 223, 223, 224, 224, 226, 226, 226, 226, 292, 292, 293, 293, 301, 301, 301, 301, 306, 306, 309, 309, 319, 319, 320, 320, 330, 330, 333, 333, 454, 454, 456, 456, 478, 478, 485, 485, 716, 716, 720, 720, 856, 856, 857, 857, 1630, 1630, 1630, 1630, 3393, 3393, 3397, 3397, 3444, 3444, 3451, 3451], "q = (0, 0, 1/2)": [31, 31, 34, 34, 39, 39, 43, 43, 44, 44, 46, 46, 55, 55, 55, 55, 68, 68, 70, 70, 73, 73, 73, 73, 76, 76, 87, 87, 90, 90, 93, 93, 96, 96, 100, 100, 105, 105, 111, 111, 112, 112, 114, 114, 122, 122, 125, 125, 138, 138, 142, 142, 153, 153, 156, 156, 157, 157, 160, 160, 162, 162, 163, 163, 165, 165, 169, 169, 172, 172, 183, 183, 186, 186, 189, 189, 223, 223, 226, 226, 227, 227, 229, 229, 293, 293, 295, 295, 298, 298, 299, 299, 303, 303, 305, 305, 314, 314, 318, 318, 330, 330, 333, 333, 451, 451, 455, 455, 478, 478, 485, 485, 713, 713, 724, 724, 851, 851, 853, 853, 1632, 1632, 1634, 1634, 3392, 3392, 3415, 3415, 3427, 3427, 3433, 3433], "q = (1/2, 1/2, 1/2)": [32, 32, 32, 32, 40, 40, 40, 40, 50, 50, 50, 50, 60, 60, 60, 60, 66, 66, 66, 66, 76, 76, 76, 76, 81, 81, 81, 81, 92, 92, 92, 92, 97, 97, 97, 97, 105, 105, 105, 105, 115, 115, 115, 115, 122, 122, 122, 122, 140, 140, 140, 140, 156, 156, 156, 156, 159, 159, 159, 159, 164, 164, 164, 164, 167, 167, 167, 167, 180, 180, 180, 180, 184, 184, 184, 184, 223, 223, 223, 223, 227, 227, 227, 227, 293, 293, 293, 293, 299, 299, 299, 299, 308, 308, 308, 308, 319, 319, 319, 319, 332, 332, 332, 332, 454, 454, 454, 454, 482, 482, 482, 482, 716, 716, 716, 716, 856, 856, 856, 856, 1630, 1630, 1630, 1630, 3396, 3396, 3396, 3396, 3444, 3444, 3444, 3444], "q = (1/2, 1/2, 0)": [33, 33, 33, 33, 39, 39, 39, 39, 50, 50, 50, 50, 59, 59, 59, 59, 66, 66, 66, 66, 80, 80, 80, 80, 85, 85, 85, 85, 94, 94, 94, 94, 96, 96, 96, 96, 102, 102, 102, 102, 110, 110, 110, 110, 124, 124, 124, 124, 139, 139, 139, 139, 156, 156, 156, 156, 158, 158, 158, 158, 164, 164, 164, 164, 166, 166, 166, 166, 181, 181, 181, 181, 186, 186, 186, 186, 223, 223, 223, 223, 226, 226, 226, 226, 292, 292, 292, 292, 301, 301, 301, 301, 307, 307, 307, 307, 319, 319, 319, 319, 332, 332, 332, 332, 455, 455, 455, 455, 482, 482, 482, 482, 719, 719, 719, 719, 856, 856, 856, 856, 1630, 1630, 1630, 1630, 3395, 3395, 3395, 3395, 3447, 3447, 3447, 3447], "q = (1/2, 0, 1/2)": [33, 33, 36, 36, 38, 38, 41, 41, 41, 41, 51, 51, 53, 53, 54, 54, 68, 68, 69, 69, 70, 70, 76, 76, 79, 79, 84, 84, 89, 89, 94, 94, 98, 98, 98, 98, 105, 105, 111, 111, 113, 113, 113, 113, 122, 122, 123, 123, 139, 139, 140, 140, 153, 153, 155, 155, 160, 160, 161, 161, 162, 162, 162, 162, 166, 166, 168, 168, 172, 172, 183, 183, 186, 186, 189, 189, 223, 223, 226, 226, 227, 227, 229, 229, 294, 294, 295, 295, 297, 297, 299, 299, 303, 303, 305, 305, 314, 314, 318, 318, 331, 331, 332, 332, 451, 451, 455, 455, 481, 481, 483, 483, 712, 712, 724, 724, 852, 852, 852, 852, 1632, 1632, 1634, 1634, 3393, 3393, 3414, 3414, 3427, 3427, 3433, 3433]}, "dispersion_cm-1": {"(ζ, 0, 0)": {"ζ = 0": [0, 0, 0, 34, 38, 40, 43, 43, 49, 51, 52, 56, 59, 64, 66, 67, 67, 69, "…", 3415, 3427, 3427, 3434, 3434], "ζ = 1/4*": [11, 11, 18, 30, 33, 37, 42, 47, 48, 54, 54, 57, 58, 63, 64, "…", 3414, 3427, 3427, 3434, 3434], "ζ = 1/2": [21, 21, 22, 22, 36, 36, 39, 39, 53, 53, 60, 60, 60, 60, 60, 60, 67, 67, 71, 71, 73, 73, 79, 79, 81, 81, 84, 84, 91, 91, "…", 1634, 1634, 3393, 3393, 3412, 3412, 3427, 3427, 3434, 3434]}, "(0, ζ, 0)": {"ζ = 0": [0, 0, 0, 34, 38, 40, 43, 43, 49, 51, 52, 56, 59, 64, 66, 67, 67, 67, "…", 3409, 3427, 3434, 3434, 3457], "ζ = 1/4*": [16, 17, 24, 35, 38, 40, 41, 42, 47, 49, 50, 54, 62, 62, 63, "…", 3404, 3435, 3441, 3442, 3456], "ζ = 1/2": [30, 30, 33, 33, 37, 37, 41, 41, 48, 48, 52, 52, 56, 56, 61, 61, 66, 66, 69, 69, 73, 73, 82, 82, 84, 84, 86, 86, 89, 89, "…", 1630, 1630, 3393, 3393, 3397, 3397, 3444, 3444, 3451, 3451]}, "(0, 0, ζ)": {"ζ = 0": [0, 0, 0, 34, 38, 40, 43, 43, 49, 51, 52, 56, 59, 64, 67, 67, 67, 68, "…", 3423, 3427, 3427, 3434, 3434], "ζ = 1/4*": [20, 20, 27, 34, 36, 37, 39, 42, 46, 49, 50, 54, 57, 61, 62, "…", 3420, 3427, 3427, 3434, 3434], "ζ = 1/2": [31, 31, 34, 34, 39, 39, 43, 43, 45, 45, 46, 46, 55, 55, 55, 55, 68, 68, 70, 70, 73, 73, 73, 73, 76, 76, 87, 87, 90, 90, "…", 1634, 1634, 3392, 3392, 3415, 3415, 3427, 3427, 3433, 3433]}}, "density_of_states": {"bin_width_cm-1": 200, "percent_of_modes": [58, 21, 6, 3, 3, 0, 0, 0, 3, 0, 0, 0, 0, 0, 0, 0, 2, 4]}, "mean_frequency_cm-1": 456, "mean_frequency_by_element_cm-1": {"K": 95, "Ir": 147, "O": 468, "H": 1657, "Cl": 180}, "debye_temperature_of_the_mean_frequency_K": 875, "widest_gap_cm-1": 1757, "branch_groups": [{"branches": 52, "range_cm-1": [0, 142], "kinetic_energy_percent": {"K": 44, "Cl": 40, "Ir": 13}}, {"branches": 24, "range_cm-1": [152, 199], "kinetic_energy_percent": {"Cl": 85}}, {"branches": 8, "range_cm-1": [222, 229], "kinetic_energy_percent": {"O": 62, "Cl": 23, "H": 11}}, {"branches": 16, "range_cm-1": [292, 320], "kinetic_energy_percent": {"Cl": 83, "Ir": 15}}, {"branches": 4, "range_cm-1": [329, 334], "kinetic_energy_percent": {"Cl": 86, "Ir": 13}}, {"branches": 4, "range_cm-1": [450, 460], "kinetic_energy_percent": {"H": 98}}, {"branches": 4, "range_cm-1": [477, 486], "kinetic_energy_percent": {"O": 83}}, {"branches": 4, "range_cm-1": [712, 738], "kinetic_energy_percent": {"H": 88, "O": 11}}, {"branches": 4, "range_cm-1": [851, 857], "kinetic_energy_percent": {"H": 94}}, {"branches": 4, "range_cm-1": [1630, 1634], "kinetic_energy_percent": {"H": 93}}, {"branches": 8, "range_cm-1": [3391, 3457], "kinetic_energy_percent": {"H": 94}}], "zero_point_energy_meV_per_atom": 84.9, "vibrational_free_energy_meV_per_atom": {"50 K": 84, "100 K": 80, "200 K": 62, "298 K": 34, "600 K": -86, "1000 K": -298}, "vibrational_entropy_J_per_K_mol_atoms": {"50 K": 4.7, "100 K": 11.7, "200 K": 22.6, "298 K": 30.3, "600 K": 45.1, "1000 K": 56.7}, "isochoric_heat_capacity_J_per_K_mol_atoms": {"50 K": 7.3, "100 K": 13.1, "200 K": 18.1, "298 K": 20.0, "600 K": 22.1, "1000 K": 23.1}, "isochoric_specific_heat_at_298_K_J_per_g_K": 0.473, "mean_on_site_force_constant_N_per_m": {"K": 23, "Ir": 410, "O": 605, "H": 256, "Cl": 87}, "rms_displacement_along_one_axis_at_298_K_Å": {"K": 0.186, "Ir": 0.121, "O": 0.152, "H": 0.203, "Cl": 0.164}, "rms_displacement_along_one_axis_at_0_K_Å": {"K": 0.072, "Ir": 0.036, "O": 0.07, "H": 0.145, "Cl": 0.063}, "rms_displacement_by_axis_at_298_K_Å": {"K": {"a": 0.197, "b": 0.17, "c": 0.191}, "Ir": {"a": 0.115, "b": 0.124, "c": 0.124}, "O": {"a": 0.135, "b": 0.161, "c": 0.158}, "H": {"a": 0.208, "b": 0.186, "c": 0.213}, "Cl": {"a": 0.171, "b": 0.161, "c": 0.16}}}, "structure": {"cell": {"a": 13.592, "b": 9.084, "c": 7.57}, "sites": [["K", "8d", 0.1546, 0.0019, 0.1203], ["Ir", "4c", 0.3966, 0.25, 0.1971], ["O", "4c", 0.028, 0.25, 0.4439], ["H", "8d", 0.0383, 0.1634, 0.5191], ["Cl", "4c", 0.2529, 0.25, 0.3647], ["Cl", "4c", 0.3055, 0.25, 0.9304], ["Cl", "4c", 0.4908, 0.25, 0.4589], ["Cl", "8d", 0.101, 0.0094, 0.6998]], "relaxed_in": "r²SCAN", "starting_structure": "a calculated one from the Materials Project"}, "ground_state": {"method": "r²SCAN", "program": "dft", "energy_above_hull_meV_per_atom": 0, "magnetic_order": "none"}, "notes_on_the_results": {"notes": ["The zone's boundary is listed only where a wave doubles the cell. The softest mode there has 40% of its kinetic energy on Cl, 40% on Ir and 16% on K, and moves the atoms mostly along b.", "The remaining notes are on the crystal's structure and ground state.", "The ground state's band edges weren't searched for again with spin–orbit coupling, so its gap with that may be too wide."]}, "run_times": {"this_property": ["r²SCAN single point, 164 runs: from 15 s (44 atoms, 32 k-points) to 2.7 min (88 atoms, 16 k-points) on 16 vCPUs, summing to 3.1 h.", "r²SCAN DFPT permittivity and Born charges with their ground state (44 atoms, 18 k-points, further k-points of its own for the field's response): 78 s on 16 vCPUs (Intel Xeon).", "phonopy, phonon spectrum and thermal properties from given force constants (44 atoms): 8 s on 4 vCPUs (AMD EPYC).", "phonopy, phonon density of states from given force constants (44 atoms): 3 s on 4 vCPUs (AMD EPYC).", "phonopy, phonon dispersion from given force constants (44 atoms): 2 s on 4 vCPUs (AMD EPYC).", "Together these used 51 vCPU-hours."]}}